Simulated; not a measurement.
{"material": "amorphous SiO₂/largely crystalline HfO₂ with an oxide layer of 50% C and 50% Y", "family": "dipole layers between amorphous silica and largely crystalline hafnia", "design": {"dopant": "Y", "codopant": "C", "share": 50}, "added_cations_1e14_per_cm2": {"C": 3.63, "Y": 3.63}, "method": "Learned potentials made this structure. NEP89 quenched the two films, and PET-MAD relaxed them, and then, with every mass set to 25 u, melted the middle of the stack at 5000 K, held it at 3200 K for 4.5 ps, cooled it to 1400 K in 9 ps and then to 100 K, and relaxed it. r²SCAN at 500 eV (PAW, Γ point, dipole correction) then relaxed it for up to 12 steps, towards 0.12 eV/Å. Atoms tagged 0 stayed where the potentials put them, and those tagged 2 moved as one body. The undoped stacks' and crystalline oxides' values were calculated beforehand in the DFT code, with the same PAW files. A threshold shift is the vacuum step of a blank, which is the same stack with a layer of HfO₂, less this stack's. In trials with C alone, no chain of bonds joined the silica to the hafnia in 12 of 16 cells. The shift of such a cell is that of two separate faces with the oxide between them, and not of a bonded gate stack. About half of the carbon was free CO₂.", "check_against_measurements": "This method missed its check: for six elements, differences between mean shifts were 0.32 V off, where 0.25 was allowed and predicting no change gives 0.44. That supports a large change's direction, and not its size. The other quantities are unchecked. No measured shift was compared for C. Measured with Y alone, in other stacks: −0.14 V for 0.1 nm of its oxide, and −0.22 V for 0.7 nm (Zheng et al., IEEE Transactions on Electron Devices, 2022).", "limits": "There is no silicon channel, gate metal or fixed charge, and the layer was put at the interface by hand. The potentials have no explicit long-range electrostatics. PET-MAD's energies favour large dipoles more than r²SCAN's do, so it probably exaggerates differences between layers. The slab's free faces can set its gap. The melt's height is fixed by an assumed volume for each oxide, which the added thickness mostly repeats.", "note": "This is one small glass. Its step scatters from glass to glass by 0.6 to 1.2 V, depending on the layer, so only the mean of many is a prediction. A state's shares are as the DFT code divides it among the atoms, and another division would give other shares.", "zero_of_the_shifts": "The blank only adds HfO₂ to HfO₂, which should shift nothing, yet its vacuum step lies 0.26 ± 0.05 V from that of the stack with no layer, for an unknown cause. So the zero of these shifts is unsure by about that much, and those from the blank were mostly more negative than the measured ones.", "threshold_shift_of_all_cells_V": {"mean": -0.481, "standard_error": 0.088, "cells": 124, "mean_from_the_stack_with_no_layer": -0.215}, "r2SCAN": {"vacuum_step_hafnia_less_silica_eV": -0.417, "slab_gap_eV": 3.779, "highest_filled_state_shares": {"O": 0.94, "Si": 0.0, "Hf": 0.03, "Y": 0.03, "C": 0.0}, "lowest_empty_state_shares": {"O": 0.4, "Si": 0.0, "Hf": 0.6, "Y": 0.0, "C": 0.0}, "threshold_shift_V": -1.413, "largest_force_left_eV_per_angstrom": 0.564, "dopants": {"C": {"effective_coordination_number": 2.46, "oxygen_bond_angstrom": 1.222, "share_of_its_oxygens_on_Si": 0.0, "share_of_its_oxygens_on_Hf": 0.5}, "Y": {"effective_coordination_number": 5.11, "oxygen_bond_angstrom": 2.249, "share_of_its_oxygens_on_Si": 0.28, "share_of_its_oxygens_on_Hf": 0.67}}, "Si_O_Si_bridges": 43, "oxygens_on_one_Si": 10, "O_O_bonds": 0}, "structure_from_the_learned_potentials": {"cell_angstrom": [10.5, 10.5, 30.0], "elements": "O O Si O O Si O O O O Si Si O Si O O Si Si Si O Si O O O Si Si O O O O Si Si O O O O Si O O O O O Si O Si Si O Si O O O O Si O O O O O O O O Si O Si Si Si O O Si O O O O O Hf O O O O O O Hf Hf Hf Hf O Hf Hf O O O O O O O Hf O Hf O O O O O O Hf O Hf Hf O O Hf O Hf O O O O O Hf Hf Hf O O Hf O O O Hf O O O Hf Hf O O Hf O O O O Hf Hf O O O O O O O Y O O Y O O O Y O C O Y C O C O C", "tags": "1001110011011110011100101001010001101000000101000011000101100111111101012112212121111221111122222121122112221122212211111111222211122122121122221111111111111111111111", "positions_angstrom": [[2.833, 5.769, 11.903], [4.109, 6.675, 7.522], [1.584, 4.051, 8.045], [9.759, 0.532, 9.902], [5.201, 6.441, 11.205], [1.804, 4.644, 11.276], [2.352, 7.379, 5.769], [8.678, 5.124, 7.662], [3.314, 1.891, 10.258], [8.681, 3.451, 9.741], [1.629, 8.667, 6.49], [6.299, 5.461, 10.51], [1.143, 0.857, 11.781], [1.936, 8.63, 9.657], [5.671, 9.953, 13.292], [1.655, 8.47, 8.116], [7.398, 9.168, 8.578], [3.716, 7.032, 11.387], [8.388, 0.241, 10.811], [1.351, 9.945, 20.848], [3.836, 0.393, 6.347], [2.869, 3.189, 7.577], [2.945, 7.733, 19.93], [0.127, 3.354, 7.881], [1.248, 9.577, 17.916], [7.943, 5.652, 6.298], [7.91, 9.407, 5.478], [0.686, 8.822, 10.698], [6.96, 10.434, 7.658], [2.949, 7.447, 10.024], [5.672, 6.67, 7.942], [6.789, 10.482, 6.038], [5.194, 10.15, 5.797], [2.561, 10.088, 9.791], [3.799, 8.469, 12.208], [5.534, 3.272, 6.704], [0.124, 10.305, 11.107], [0.074, 8.82, 6.002], [6.182, 8.06, 8.638], [6.534, 6.389, 6.611], [7.602, 4.289, 5.426], [2.514, 9.981, 6.095], [3.943, 3.288, 6.348], [4.921, 10.376, 10.621], [9.007, 8.393, 6.204], [4.508, 9.972, 12.177], [3.984, 0.674, 7.953], [2.973, 6.073, 6.516], [8.116, 2.613, 7.329], [3.692, 1.853, 5.593], [0.342, 5.189, 11.69], [1.819, 4.378, 9.666], [9.042, 3.619, 8.177], [3.614, 4.779, 5.694], [7.008, 1.477, 5.393], [2.654, 10.338, 18.484], [8.846, 6.849, 5.652], [2.183, 3.246, 12.086], [8.414, 3.583, 12.358], [8.65, 8.45, 7.803], [5.913, 5.393, 8.91], [3.831, 0.524, 9.55], [7.436, 1.501, 11.045], [7.699, 3.098, 11.003], [2.527, 1.727, 11.669], [5.549, 9.732, 14.952], [7.75, 5.982, 11.04], [6.262, 3.865, 10.888], [7.038, 2.917, 6.163], [7.592, 9.546, 10.11], [1.665, 5.462, 7.267], [2.757, 6.835, 14.817], [0.469, 6.063, 24.6], [8.865, 6.723, 16.039], [3.404, 4.314, 20.376], [8.109, 7.804, 22.592], [5.388, 0.809, 22.787], [3.422, 0.688, 12.634], [8.153, 2.552, 24.546], [6.669, 9.048, 20.681], [0.463, 2.563, 24.606], [2.837, 0.674, 20.386], [1.175, 7.871, 20.602], [9.083, 5.428, 12.43], [6.756, 7.381, 17.074], [0.462, 9.566, 24.607], [6.861, 4.304, 24.174], [8.246, 7.844, 20.271], [8.054, 8.391, 18.283], [3.99, 4.872, 14.76], [6.139, 8.29, 15.388], [6.823, 6.392, 20.438], [8.109, 4.302, 22.588], [8.153, 9.549, 24.552], [5.388, 4.309, 22.784], [1.611, 7.814, 24.178], [0.138, 0.811, 22.79], [0.352, 1.864, 16.822], [2.859, 7.82, 22.591], [3.869, 2.423, 20.964], [9.509, 9.338, 20.997], [8.109, 0.801, 22.594], [5.388, 7.812, 22.785], [9.608, 2.586, 20.984], [6.415, 0.606, 20.59], [0.136, 7.814, 22.791], [4.273, 2.56, 23.073], [6.859, 7.804, 24.176], [3.62, 3.378, 18.408], [8.612, 4.349, 19.2], [1.609, 0.814, 24.181], [8.158, 6.048, 24.547], [9.524, 2.558, 23.075], [6.584, 2.567, 20.944], [5.712, 2.557, 24.6], [2.904, 9.565, 24.551], [8.218, 0.679, 19.658], [0.657, 8.325, 18.758], [7.206, 4.366, 20.559], [4.938, 7.808, 20.206], [0.099, 3.866, 19.646], [3.989, 10.026, 15.327], [0.094, 1.259, 15.037], [10.12, 0.698, 20.307], [2.86, 4.312, 22.588], [2.909, 6.064, 24.542], [2.907, 2.567, 24.549], [9.526, 6.058, 23.074], [4.329, 5.941, 21.019], [1.261, 2.052, 19.848], [5.277, 7.766, 18.315], [9.522, 9.561, 23.078], [6.858, 0.804, 24.178], [5.722, 0.575, 18.748], [5.716, 6.058, 24.598], [4.276, 6.061, 23.069], [9.787, 6.486, 20.851], [0.138, 4.309, 22.79], [1.611, 5.046, 20.077], [5.572, 2.975, 17.412], [1.614, 4.311, 24.176], [4.272, 9.561, 23.076], [5.711, 9.557, 24.604], [2.859, 0.818, 22.594], [0.045, 0.274, 18.21], [6.772, 5.492, 17.097], [0.211, 3.744, 17.656], [9.304, 5.054, 14.628], [5.424, 2.479, 13.71], [7.753, 0.273, 17.58], [8.934, 7.039, 13.793], [4.333, 9.847, 20.936], [4.265, 0.954, 17.077], [2.332, 1.599, 16.31], [8.756, 2.061, 17.005], [6.276, 0.354, 15.901], [1.879, 0.127, 14.748], [1.299, 9.365, 16.35], [9.044, 6.326, 14.867], [9.288, 10.158, 12.069], [8.446, 4.235, 16.892], [4.914, 3.534, 18.308], [7.054, 3.523, 14.972], [3.367, 5.85, 14.789], [5.399, 4.29, 19.263], [6.234, 2.989, 14.346]]}, "structure_after_r2SCAN": {"cell_angstrom": [10.5, 10.5, 30.0], "elements": "O O Si O O Si O O O O Si Si O Si O O Si Si Si O Si O O O Si Si O O O O Si Si O O O O Si O O O O O Si O Si Si O Si O O O O Si O O O O O O O O Si O Si Si Si O O Si O O O O O Hf O O O O O O Hf Hf Hf Hf O Hf Hf O O O O O O O Hf O Hf O O O O O O Hf O Hf Hf O O Hf O Hf O O O O O Hf Hf Hf O O Hf O O O Hf O O O Hf Hf O O Hf O O O O Hf Hf O O O O O O O Y O O Y O O O Y O C O Y C O C O C", "tags": "1001110011011110011100101001010001101000000101000011000101100111111101012112212121111221111122222121122112221122212211111111222211122122121122221111111111111111111111", "positions_angstrom": [[2.868, 5.777, 11.888], [4.109, 6.675, 7.522], [1.584, 4.051, 8.045], [9.742, 0.526, 9.86], [5.223, 6.455, 11.188], [1.832, 4.662, 11.26], [2.352, 7.379, 5.769], [8.678, 5.124, 7.662], [3.315, 1.921, 10.188], [8.69, 3.46, 9.736], [1.629, 8.667, 6.49], [6.316, 5.47, 10.502], [1.144, 0.894, 11.696], [1.943, 8.636, 9.656], [5.744, 10.078, 13.123], [1.655, 8.47, 8.116], [7.398, 9.168, 8.578], [3.742, 7.048, 11.376], [8.388, 0.258, 10.808], [1.399, 10.165, 20.559], [3.836, 0.393, 6.347], [2.869, 3.189, 7.577], [2.993, 7.947, 19.661], [0.127, 3.354, 7.881], [1.274, 9.746, 17.653], [7.943, 5.652, 6.298], [7.91, 9.407, 5.478], [0.689, 8.833, 10.684], [6.96, 10.434, 7.658], [2.96, 7.456, 10.016], [5.672, 6.67, 7.942], [6.789, 10.482, 6.038], [5.194, 10.15, 5.797], [2.562, 10.095, 9.782], [3.842, 8.495, 12.172], [5.534, 3.272, 6.704], [0.122, 10.322, 11.067], [0.074, 8.82, 6.002], [6.182, 8.06, 8.638], [6.534, 6.389, 6.611], [7.602, 4.289, 5.426], [2.514, 9.981, 6.095], [3.943, 3.288, 6.348], [4.948, 10.384, 10.528], [9.007, 8.393, 6.204], [4.536, 10.002, 12.081], [3.984, 0.674, 7.953], [2.973, 6.073, 6.516], [8.116, 2.613, 7.329], [3.692, 1.853, 5.593], [0.376, 5.212, 11.654], [1.841, 4.39, 9.652], [9.042, 3.619, 8.177], [3.614, 4.779, 5.694], [7.008, 1.477, 5.393], [2.689, 10.498, 18.193], [8.846, 6.849, 5.652], [2.206, 3.262, 12.055], [8.479, 3.649, 12.349], [8.65, 8.45, 7.803], [5.913, 5.393, 8.91], [3.826, 0.534, 9.528], [7.464, 1.533, 11.065], [7.74, 3.13, 11.03], [2.528, 1.757, 11.594], [5.558, 9.855, 14.77], [7.771, 6.017, 10.971], [6.292, 3.886, 10.919], [7.038, 2.917, 6.163], [7.585, 9.566, 10.104], [1.665, 5.462, 7.267], [2.21, 6.774, 14.825], [0.521, 6.27, 24.302], [8.813, 7.342, 15.699], [3.483, 4.496, 20.06], [8.161, 8.012, 22.293], [5.441, 1.016, 22.488], [3.43, 0.697, 12.509], [8.205, 2.76, 24.247], [6.719, 9.25, 20.393], [0.516, 2.77, 24.307], [2.889, 0.868, 20.085], [1.228, 8.09, 20.343], [9.118, 5.518, 12.364], [6.822, 7.539, 16.802], [0.514, 9.773, 24.308], [6.913, 4.511, 23.874], [8.297, 8.038, 20.002], [8.079, 8.588, 18.034], [3.741, 5.056, 15.158], [6.128, 8.402, 15.142], [6.881, 6.584, 20.164], [8.161, 4.509, 22.289], [8.205, 9.756, 24.253], [5.44, 4.516, 22.484], [1.663, 8.022, 23.879], [0.19, 1.018, 22.491], [0.337, 1.992, 16.471], [2.911, 8.027, 22.292], [3.91, 2.616, 20.669], [9.564, 9.534, 20.701], [8.161, 1.008, 22.295], [5.44, 8.019, 22.486], [9.67, 2.792, 20.68], [6.445, 0.812, 20.33], [0.188, 8.021, 22.492], [4.325, 2.767, 22.774], [6.912, 8.012, 23.877], [3.842, 3.375, 18.081], [8.625, 4.492, 18.901], [1.661, 1.021, 23.882], [8.21, 6.256, 24.248], [9.576, 2.765, 22.776], [6.607, 2.781, 20.664], [5.764, 2.764, 24.302], [2.956, 9.772, 24.252], [8.248, 0.88, 19.387], [0.684, 8.506, 18.508], [7.264, 4.565, 20.299], [4.987, 8.006, 19.92], [0.15, 4.024, 19.295], [3.995, 10.125, 15.108], [0.173, 1.444, 14.659], [10.156, 0.894, 20.009], [2.912, 4.519, 22.288], [2.962, 6.271, 24.243], [2.959, 2.774, 24.25], [9.578, 6.265, 22.775], [4.374, 6.127, 20.713], [1.297, 2.24, 19.498], [5.335, 7.94, 18.04], [9.574, 9.768, 22.779], [6.91, 1.011, 23.879], [5.716, 0.758, 18.502], [5.768, 6.265, 24.298], [4.328, 6.268, 22.77], [9.862, 6.668, 20.559], [0.19, 4.516, 22.49], [1.707, 5.163, 19.646], [5.873, 3.148, 17.196], [1.666, 4.518, 23.877], [4.324, 9.768, 22.777], [5.763, 9.764, 24.305], [2.911, 1.025, 22.295], [0.083, 0.442, 17.935], [6.824, 5.668, 16.725], [0.14, 3.86, 17.298], [9.017, 5.395, 14.568], [4.986, 2.608, 13.825], [7.746, 0.349, 17.356], [9.205, 7.288, 13.484], [4.381, 10.057, 20.649], [4.279, 1.155, 16.828], [2.339, 1.716, 16.043], [8.759, 2.069, 16.636], [6.264, 0.499, 15.685], [1.902, 0.218, 14.501], [1.282, 9.502, 16.09], [9.012, 6.733, 14.643], [9.304, 10.178, 12.041], [8.315, 4.2, 16.664], [5.108, 3.671, 18.032], [6.931, 3.559, 14.665], [2.976, 5.917, 14.994], [5.469, 4.518, 18.962], [5.957, 3.07, 14.26]]}, "run_times": ["melt and quench of 2 cells with the learned potential PET-MAD, 64 runs (166 atoms): 2,106 to 6,745 s each on 4 vCPUs (AMD EPYC, Intel Xeon).", "r²SCAN relaxation, 125 runs (166 atoms): 161 to 999 s each on 16 vCPUs (AMD EPYC, Intel Xeon).", "HSE06 single point, 4 runs (166 atoms): 435 to 1,223 s each on 16 vCPUs (AMD EPYC, Intel Xeon)."]}